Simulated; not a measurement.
{"formula": "Rb2TlSbF6", "space_group": "R3", "property": "relaxed structure and formation energy", "method": {"name": "r²SCAN", "program": "our DFT code", "known_error": "On oxides and halides in our tests, it missed measured formation enthalpies by 0.07 eV per atom and volumes by 1% on average. Its competing phases and elements may have used any of our builds. Put on one zero, their energies agreed within 0.13 meV per atom in nine of ten, but about one magnetic run in fifty ended in another state."}, "notes": ["A learned potential took the relaxation's first steps, and DFT finished it. No distortion of lower symmetry was looked for, except any that an order of spins or orbitals brings, so the crystal may be unstable against one.", "The values with spin–orbit coupling rest on a further run, with no atom moved. All the others leave it out. In our tests on six compounds, our DFT code and VASP differed by 0.01 eV per atom on average in the coupling's effect on the formation energy.", "The hull is built from a list of measured and predicted phases of these elements, in the same method. Most of those were relaxed by a learned potential and then loosely by DFT, which in a few left the potential's cell as it was.", "Without spin–orbit coupling, which lowers free atoms of Tl, Pb, Bi and Po, the cohesive energy is too high.", "A label such as Rb1 counts that element's sites, in the structure's order.", "The formation energy is relative to bcc Rb, hcp Tl, rhombohedral Sb and F₂ molecules.", "Without spin–orbit coupling, the gap in r²SCAN of a halide of Tl or Pb is typically about 10% too narrow.", "With spin–orbit coupling a gap in r²SCAN is usually too narrow, so it needn't be nearer the real one than the gap without."], "structure": {"cell": {"a": 6.858, "c": 15.171}, "sites": [["Rb", "3a", 0, 0, 0], ["Rb", "3a", 0, 0, 0.4966], ["Tl", "3a", 0, 0, 0.2558], ["Sb", "3a", 0, 0, 0.7445], ["F", "9b", 0.0286, 0.4092, 0.0311], ["F", "9b", 0.0392, 0.7989, 0.8307]], "relaxed_in": "r²SCAN", "before_relaxation": {"source": "a calculated one from the Open Quantum Materials Database", "space_group": "R3", "cell": {"a": 6.68, "c": 14.925}, "sites": [["Rb", "3a", 0, 0, 0], ["Rb", "3a", 0, 0, 0.4973], ["Tl", "3a", 0, 0, 0.2449], ["Sb", "3a", 0, 0, 0.7441], ["F", "9b", 0.0223, 0.4097, 0.026], ["F", "9b", 0.0349, 0.7866, 0.8353]]}}, "values": {"formation_energy_eV_per_atom": -2.577, "energy_above_hull_meV_per_atom": 62, "cohesive_energy_eV_per_atom": 3.72, "band_gap_eV": 4.29, "gap_is_direct": false, "least_direct_gap_eV": 4.55, "density_g_per_cm3": 4.93, "volume_Å3_per_atom": 20.6, "magnetic_order": "none", "formation_energy_with_spin_orbit_eV_per_atom": -2.555, "band_gap_with_spin_orbit_eV": 4.1, "least_direct_gap_with_spin_orbit_eV": 4.28, "dimensions_of_bonding": 3, "is_polar": true, "nearest_neighbours_Å": {"Sb–F": 2.01, "Tl–F": 2.55, "Rb–F": 2.75}, "neighbours": {"Rb1": "9 F (3 at 2.75, 3 at 2.99 and 3 at 3.59 Å) [3 more F at 4.18 Å]", "Rb2": "6 F (3 at 2.80 and 3 at 2.93 Å)", "Tl": "6 F (3 at 2.55 and 3 at 2.94 Å)", "Sb": "6 F (3 at 2.01 and 3 at 2.37 Å)", "F1": "1 Sb at 2.37 Å, 1 Tl at 2.55 Å and 2 Rb at 2.75 and 2.80 Å", "F2": "1 Sb at 2.01 Å, 3 Rb (1 at 2.93, 1 at 2.99 and 1 at 3.59 Å) and 1 Tl at 2.94 Å"}, "shortest_distances_of_other_pairs_Å": {"Rb–Tl": 3.65, "Rb–Sb": 3.76}, "lowest_mixture_of_other_formulas": [{"formula": "Rb2SbF5", "space_group": "Cmcm", "share_of_atoms": 0.8, "formation_energy_eV_per_atom": -2.829, "structure_is_by_analogy": true}, {"formula": "TlF", "space_group": "Pbcm", "share_of_atoms": 0.2, "formation_energy_eV_per_atom": -1.882, "structure_is_from": "the Materials Project"}], "energy_above_that_mixture_meV_per_atom": 62}, "notes_on_the_results": {"notes": ["Through its 6 F, Tl shares corners with 6 Sb. Through its 6 F, Sb shares corners with 6 Tl. That count leaves out Rb.", "Another structure of this formula, one from the Materials Project in space group Fm-3m, lies 88 meV per atom above the crystal.", "No moments survive from a start with parallel spins.", "The band gap is indirect, from Γ to the zone-boundary point k = (0, 0.5, 1). The least direct gap lies at the zone-boundary point k = (0, 0.5, 1). Here k is in the reciprocal axes of the conventional cell."]}, "run_times": {"relaxation_and_ground_state": ["The learned potential PET-MAD, first guess at the structure, which DFT may not use (10 atoms): 12 s on 4 vCPUs (AMD EPYC).", "Our DFT code, r²SCAN single point, 3 runs (10 atoms): from 6 s (3×3×3 k-mesh) to 27 s (6×6×6 k-mesh) on 4 vCPUs (Intel Xeon), summing to 51 s.", "Our DFT code, r²SCAN relaxation (10 atoms, 50 k-points, 6 steps): 25 s on 4 vCPUs (Intel Xeon).", "Our DFT code, r²SCAN single point with band energies, 2 runs (10 atoms, 50 k-points): 17 s (bands at 40 k-points) and 24 s (bands at 80 k-points) on 4 vCPUs (Intel Xeon).", "Our DFT code, r²SCAN+SOC single point with band energies (10 atoms, 3×3×3 k-mesh, bands at 10 k-points): 20 s on 4 vCPUs (Intel Xeon).", "Our DFT code, r²SCAN+SOC single point with band energies (10 atoms, 3×3×3 k-mesh, with a search for the band edges over many further k-points): 10 s on 16 vCPUs (AMD EPYC).", "Together these used 13 vCPU-minutes."]}}